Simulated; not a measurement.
{"formula": "Y3Mg3PdCuAl", "space_group": "P-6", "property": "optical response and colour of a metal", "method": {"name": "r²SCAN", "program": "dft", "known_error": "In our tests on 21 metals, its reflectance near 633 nm missed the measured one by 4 percentage points in the median, but by 19 to 28 in copper, TiN and AuAl₂, and in an earlier test by 38 in VN."}, "notes": ["The spectrum is that of independent particles, without local fields or spin–orbit coupling. The free electrons' damping isn't calculated, but taken as 0.1 eV. The transitions between bands are smeared by 0.1 eV, and their lifetimes, which would smooth peaks and dips, are left out.", "A reflectance is a flat surface's at normal incidence, and the colour is that of its mirror reflection in daylight. They and ε are means over polarisations. The film is free-standing and has that mean ε, and the sunlight is AM1.5G. The sphere is far smaller than the wavelength, and a value for a range is a mean over photon energy. The dip is the lowest clear local minimum from 390 to 750 nm, and its place is only rough.", "The lowest plasmon is taken as the first energy at which ε₁ rises through zero with an ε₂ under 2, or under 5 if that zero is sharp. The strongest peak of energy loss can lie far higher. Over 8 eV ε₁ often grazes zero, so the plasmon can be many eV wide, and another zero could have counted. Its energy hasn't been tested against measurement."], "values": {"unscreened_plasma_energy_of_free_electrons_eV": 3.57, "least_unscreened_plasma_energy_over_polarisations_eV": 2.69, "polarisation_of_plasmon_and_onset": "along c", "lowest_plasmon_eV": 12.09, "interband_onset_eV": null, "reflectance_percent": {"450 nm": 56, "550 nm": 65, "633 nm": 62, "650 nm": 60}, "permittivity_at_633_nm": {"ε1": -7.3, "ε2": 21}, "dip_in_reflectance": {"wavelength_nm": 670, "reflectance_percent": 59}, "interband_ε2": {"0.5 eV": 62, "0.75 eV": 56, "1 eV": 30, "1.25 eV": 25, "1.5 eV": 27, "2 eV": 20, "3 eV": 7.6, "5 eV": 6.9}, "plasmonic_quality_−ε1/ε2_at_633_nm": 0.35, "colour_CIELAB": {"L*": 84, "a*": -3, "b*": 6, "C*": 7}, "sunlight_absorbed_by_an_opaque_piece_percent": 36, "daylight_through_a_10_nm_film_percent": 27, "width_of_hyperbolic_range_eV": 0.0, "absorption_of_a_small_sphere_in_water_um2_per_um3": {"400 to 700 nm": 23, "700 to 1350 nm": 5.5}, "mean_interband_ε2_from_800_to_2500_nm": 38}, "structure": {"cell": {"a": 7.666, "c": 3.941}, "sites": [["Y", "3j", 0.3158, 0.0678, 0], ["Mg", "3k", 0.0893, 0.6604, 0.5], ["Pd", "1b", 0, 0, 0.5], ["Cu", "1c", "1/3", "2/3", 0], ["Al", "1f", "2/3", "1/3", 0.5]], "relaxed_in": "r²SCAN", "starting_structure": "a calculated one from the Open Quantum Materials Database"}, "ground_state": {"method": "r²SCAN", "program": "dft", "energy_above_hull_meV_per_atom": 15, "magnetic_order": "none"}, "notes_on_the_results": {"notes": ["The free electrons' plasma energy is 3.57 eV (2.7 across c and 4.9 along c). The plasmon is given for light polarised along c, where the crystal conducts best. That polarisation's ε₁ first rises through zero at 4.59 eV, but with an ε₂ of 5.3 that is too damped to count as a plasmon. The lowest zero that is sharp, or has little loss, is the plasmon at 12.09 eV.", "Up to 8 eV, the mean ε₂ of the transitions between bands has a local peak of 6.9 at 5.0 eV. For light polarised along c, the ε₂ of the transitions between bands is already over 1 at 0.3 eV, the lowest energy that is looked at, so no onset is given. A clear window, in which it stays under 1 just above the plasmon, is looked for only where the plasmon lies under 5 eV.", "At 633 nm, depending on the polarisation, it reflects 63% across c and 59% along c, a contrast of 4 points.", "The absorption of a small sphere of it in water has no strong, clear peak between 0.5 and 5 eV, but rises to 69 μm² per μm³ by 5 eV. The sphere's plasmon needs ε₁ near −3.5 and a small ε₂.", "From 4.59 eV to 4.92 eV, ε₁ is negative for one polarisation and positive for another, and that is the widest of several such stretches. But to count as hyperbolic it has to be larger in size than ε₂ in both, and no such range is 0.05 eV wide. Within that stretch it comes nearest at 4.72 eV, where ε is −0.77 + 6.3i across c and 0.22 + 6.0i along c."]}, "run_times": {"this_property": ["r²SCAN single point with independent-particle optics (9 atoms, 396 k-points, 131 bands, k·p interpolation between the k-points): 87 s on 4 vCPUs (AMD EPYC)."]}}